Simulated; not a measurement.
{"fragment": "CH2CHCC", "formula": "C4H3", "face": "Ru(10-15)", "about": "Part of a network of reactions for the thermal atomic layer deposition of Ru on itself. The slab was cut from the crystal at rev-vdW-DF2's lattice (a = 2.711, c = 4.276 Å), and is 7.2 Å thick, with its lowest 50% of atoms held. It has narrow (0001) terraces, between steps of both close-packed sorts. In rev-vdW-DF2's tests of this slab with Cl, CO and an adatom, a finer k-mesh than the energies' moved an energy of adsorption by up to 0.01 eV (0.6%), a wider cell (where the site was the same) by 0.01 eV (0.6%), and more held layers by 0.13 eV (7.0%), where the percentages are of those energies' mean size.", "method": "Plane-wave PAW DFT. rev-vdW-DF2 made the structures and vibrations, from starts that learned potentials proposed, and r²SCAN+rVV10, optB88-vdW and RPBE are single points on those structures. optB88-vdW is close kin to rev-vdW-DF2, so their agreement shows little, and RPBE has no dispersion, so it binds large fragments too weakly. A star marks what is adsorbed. Each fragment is alone in its cell on a clean face, where a film that grows is crowded and rough. Energies are electronic, with no zero-point energy unless they say so. The slab is Ru80, with its lowest 40 atoms held, in a cell of 1.35 nm² by 22.5 Å, with a dipole correction. Its k-mesh is 2×2 shifted for structures and 3×3 for energies, which are extrapolated from a Gaussian smearing of 0.2 eV. Each energy had a search for lower electronic states. rev-vdW-DF2's also tested for a magnet, and the other methods have spin only where it found one. Free molecules and solids were relaxed in rev-vdW-DF2 too, in cells and meshes of their own, and each method has one cutoff for them and the slab. Atoms count as bonded within 1.22 times the sum of their covalent radii plus 0.1 Å, and hollows of different stacking aren't told apart. Wavenumbers are with the slab held still, so by the reduced mass the stretch of a bond to one of its atoms is too low, by up to about half where that atom is much the lighter.", "search": "The learned potential PET-MAD relaxed 112 starts, which were made by docking it at random sites. It then tried 64 changes to the lowest. Another learned potential relaxed 144 more starts. DFT relaxed 5 of the proposed structures.", "known_errors": ["Against 9 binding energies of H, O and small molecules on Ru, Rh and Ir, derived from measurements, the mean absolute error was 0.33 eV (29% of the mean size) in rev-vdW-DF2, 0.49 (43%) in r²SCAN+rVV10, 0.33 (29%) in optB88-vdW and 0.29 (25%) in RPBE. In rev-vdW-DF2, all of them were too strong. RPBE's error is mostly that of NH₃ and two alkanes, which it binds too weakly or not at all. In rev-vdW-DF2, 7 differences between them of over 0.2 eV (0.61 on average) were 25% off, and 100% had the right sign. So rev-vdW-DF2 missed our pass mark (0.2 eV and 25%, with differences under 50% off and 85% right in sign). Trends between faces are barely tested. No measured case had a halogen, a precursor or a large ligand, or was on Mo or a compound.", "A random 75 early fragments were searched again, about three times as hard and from another seed. In rev-vdW-DF2 that found a state over 0.1 eV lower (3% of a mean formation energy) in 6 of them, by at most 0.8 eV. The larger ones among them had had about 50 to 65 starts on PET-MAD, where later ones have 112."], "first_starts_that_became_something_else_on_PET-MAD": {"CCHCC* + 2 H*": 1}, "formation_energy_eV": {"reaction": "4 CH4(g) → CH2CHCC* + 6.5 H2(g)", "rev-vdW-DF2": 2.87, "r²SCAN+rVV10": 3.22, "optB88-vdW": 3.0, "RPBE": 4.28, "range": "1.41 eV, 42% of their mean size (0.35 eV without RPBE)", "signs": "agree"}, "in_rev-vdW-DF2": {"bonded": "C to 3 Ru; C to 2 Ru; C to 1 Ru (×2)", "bonds_to_the_slab_Å": {"C1–Ru(s)": [2.01, 2.04, 2.09], "C2–Ru(s)": [2.12, 2.2], "C3–Ru(s)": [2.18], "C5–Ru(s)": [2.24]}, "own_bonds_Å": {"C1–C2": 1.42, "C2–C3": 1.44, "C3–H4": 1.1, "C3–C5": 1.42, "C5–H6": 1.09, "C5–H7": 1.09}, "bader_charge_e": -0.84, "bader_charges_e": {"C1": -0.5, "C2": -0.27, "C3": -0.08, "H4": 0.06, "C5": -0.14, "H6": 0.04, "H7": 0.04}, "work_function_eV": {"clean": 4.87, "with_it": 4.68}, "d_band_centre_of_the_bonded_atoms_when_clean_eV": -1.45, "largest_move_of_a_slab_atom_Å": 0.14, "wavenumbers_cm-1": "108 208 284 307 380 428 444 475 636 684 848 889 907 1074 1179 1249 1370 1443 3020 3034 3114", "poses_and_their_eV_above_it_on_the_structures_mesh": [["C to 3 Ru; C to 2 Ru; C to 1 Ru (×2)", 0.0], ["C to 3 Ru; C to 2 Ru; C to 1 Ru (×2)", 0.17], ["C to 3 Ru; C to 2 Ru; C to 1 Ru (×2)", 0.27], ["C to 4 Ru; C to 2 Ru; C to 1 Ru (×2)", 0.37], ["C to 3 Ru; C to 2 Ru; C to 1 Ru (×2)", 0.39]], "structure_Å": "C1 0.00 0.00 -0.04; C2 1.15 0.15 0.78; C3 1.40 1.16 1.77; H4 0.57 1.81 2.07; C5 2.73 1.46 2.15; H6 2.90 2.35 2.77; H7 3.48 0.68 2.25; Ru(s) 0.18 1.48 -1.51; Ru(s) 0.48 -1.33 -1.52; Ru(s) -1.92 -0.16 -0.62; Ru(s) 2.46 1.71 -0.06; Ru(s) 2.70 -0.99 -0.10"}, "run_times": ["a search for a fragment's poses with the learned potential PET-MAD (87 atoms): 521 s on 16 vCPUs (AMD EPYC).", "relaxations with a learned potential, and not DFT (87 atoms): 19 s on one shared H100.", "rev-vdW-DF2 relaxation of a slab, 6 runs (80 to 87 atoms): 45 to 178 s each on 16 vCPUs (AMD EPYC, Intel Xeon).", "rev-vdW-DF2 single point on a slab, with a search for lower electronic states, 3 runs (80 to 87 atoms): 29 to 860 s each on 16 vCPUs (AMD EPYC, Intel Xeon).", "r²SCAN+rVV10 single point on a slab, with a search for lower electronic states, 2 runs (80 to 87 atoms): 156 to 232 s each on 16 vCPUs (AMD EPYC).", "optB88-vdW single point on a slab, with a search for lower electronic states, 2 runs (80 to 87 atoms): 54 to 116 s each on 16 vCPUs (AMD EPYC).", "RPBE single point on a slab, with a search for lower electronic states, 2 runs (80 to 87 atoms): 37 to 116 s each on 16 vCPUs (AMD EPYC, Intel Xeon).", "rev-vdW-DF2 force constants of an adsorbate by finite differences in the DFT code, 2 runs (87 atoms): 531 to 614 s each on 16 vCPUs (AMD EPYC, Intel Xeon)."]}